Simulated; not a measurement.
{"formula": "Ca3RuO6", "space_group": "P2_1/c", "property": "band gap", "method": {"name": "HSE06, without phonons or spin–orbit coupling", "program": "dft", "known_error": "In our one test on a magnet of a 4d or 5d metal HSE06's gap was about 2 eV wider than the measured one, and in 44 magnetic insulators of 3d metals it missed by 0.7 eV on average."}, "notes": ["The least direct gap is taken within one spin.", "HSE06's band edges were sought on its k-mesh, at points where the ground state's bands lie at or near their edges, and where its own levels pointed to a narrower gap. So a place that symmetry doesn't fix is usually taken from those bands, and is only rough.", "Coordinates of k are in the reciprocal axes of the conventional cell.", "The remaining notes are on the crystal's structure and ground state.", "Without a U, r²SCAN can turn an insulating oxide or halide with moments into a metal.", "r²SCAN can give a metal moments that are too large, or that the real one lacks, and can choose the wrong order."], "caution": "Some of these results are doubtful; see the notes after them.", "structure": {"cell": {"a": 5.511, "b": 5.788, "c": 9.641, "beta": 124.73}, "sites": [["Ca", "2a", 0, 0, 0], ["Ca", "4e", 0.2657, 0.0632, 0.7461], ["Ru", "2d", 0.5, 0, 0.5], ["O", "4e", 0.1592, 0.0478, 0.2749], ["O", "4e", 0.2735, 0.6791, 0.0555], ["O", "4e", 0.4009, 0.2242, 0.0688]], "relaxed_in": "r²SCAN", "starting_structure": "a guess, made by putting other elements into another crystal's structure, and relaxing or resizing it with learned potentials"}, "values": {"band_gap_eV": 0.95, "gap_type": "indirect", "valence_top_at": "near k = (0.5, 0.4, 0)", "conduction_bottom_at": "Γ", "least_direct_gap_eV": 1.09, "least_direct_gap_at": "near k = (0.4, 0, −0.67)"}, "ground_state": {"method": "r²SCAN", "program": "dft", "energy_above_hull_meV_per_atom": 8, "band_gap_eV": 0.0, "magnetic_order": "ferromagnetic"}, "notes_on_the_results": {"notes": ["Both edges belong to the majority spin.", "HSE06 can hold up moments and open a false gap in a compound of a 4d or 5d metal that is really a metal, as many ruthenates and molybdates are.", "The structure was relaxed as a metal's, since r²SCAN leaves it no gap.", "The remaining notes are on the crystal's structure and ground state.", "The ground state leaves out spin–orbit coupling, which is strong on Ru, and can change or remove the moments, and with them the order and any gap."]}, "run_times": {"this_property": ["HSE06 single point with band energies (20 atoms, 75 k-points, bands at 9 k-points, spin-polarised): 2.1 min on 16 vCPUs (AMD EPYC).", "PBEsol+U single point, 6 runs (20 atoms, 12 k-points, spin-polarised): 6 to 7 s each on 4 vCPUs (AMD EPYC), summing to 38 s.", "PBEsol+U search for the lowest filling of the orbitals (20 atoms, 12 k-points, spin-polarised, light settings): 53 s on 4 vCPUs (AMD EPYC).", "HSE06 single point with band energies (20 atoms, 75 k-points, bands at 9 k-points, spin-polarised): 12 min on 16 vCPUs (AMD EPYC).", "Together these used 3.9 vCPU-hours."]}}